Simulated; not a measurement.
{"formula": "Ga2O3", "space_group": "C2/m", "property": "point defect", "of": {"defect": "As on Ga's site", "site": ["Ga", "4i", 0.3413, 0, 0.1855]}, "method": {"name": "DD-RSH-CAM supercell at one k-point, with the atoms relaxed from where r²SCAN left them after a search in PBEsol, and corrected for its size, with r²SCAN's changes of energy in a larger supercell of 160 atoms", "program": "VASP 6.6.1, with our DFT code for the band gap and the permittivities, and pydefect 0.10.1 for the correction", "known_error": "This sort of defect wasn't checked systematically, but donors' levels deeper than 0.1 eV were 0.4 eV from measured ones on average, and anion vacancies' 0.2 eV; those tests had no larger supercell and no relaxation in the hybrid. This method failed a later check on impurities of many sorts, though it would have passed without the cases in Ge. It missed 6 of 24 measured levels, and we allowed at most a fifth. With each missed one put at a band edge, it was off by 19% of the gap on average, and a guess of mid-gap by 28%. That leaves out 82 more, which it hadn't settled or hadn't been run for. Of the 17 in hosts other than Ge it missed 3, and was off by 14%, against that guess's 25%."}, "notes": ["Only the nearest neighbours are listed, so longer bonds may be left out. An element's sites are numbered in the order in which the structure lists them.", "In our tests on nine oxides of Zn, Cd or main-group metals, DD-RSH-CAM's gap was always wider than the measured one, by 0.7 eV on average. So this gap may be too wide, and levels may lie nearer one edge or both than is given.", "The remaining notes are on the crystal's structure and ground state.", "The gap in r²SCAN is typically 20 to 30% too narrow, by our tests."], "caution": "Some of these results are doubtful; see the notes after them.", "structure": {"cell": {"a": 12.255, "b": 3.039, "c": 5.808, "beta": 103.81}, "sites": [["Ga", "4i", 0.0905, 0, 0.2948], ["Ga", "4i", 0.3413, 0, 0.1855], ["O", "4i", 0.1642, 0, 0.6092], ["O", "4i", 0.1733, 0, 0.0635], ["O", "4i", 0.4963, 0, 0.7562]], "relaxed_in": "r²SCAN", "starting_structure": "a measured one from the Crystallography Open Database"}, "values": {"host_band_gap_eV": 5.73, "stable_charges": [2, 0], "further_charges_may_be_stable": true, "transition_levels": [{"charges": "+2/0", "above_valence_band_eV": 4.09, "below_conduction_band_eV": 1.64}]}, "ground_state": {"method": "r²SCAN", "program": "our DFT code", "energy_above_hull_meV_per_atom": 0, "magnetic_order": "none"}, "notes_on_the_results": {"notes": ["Charges from +2 to 0 were calculated, in a supercell of 80 atoms whose images lie 9.5 Å apart. There, at one mean-value k-point, away from Γ, VASP relaxed 30 defect structures with PBEsol, and then, with r²SCAN, the best at each charge that the defect held. A relaxation stops, often at its first step in the second functional, once it is predicted to gain under 4 meV more in the first or 8 meV in the second, and that gain is counted. One that runs out of steps may have up to 50 meV left. The size correction (after Kumagai and Oba) uses a static permittivity of 10.0 to 12.4 by axis. Each of two sites of Ga had its own search through the charges. The numbers here are for the site Ga2, on which the defect costs least in r²SCAN, to within 0.05 eV, at a charge of 0.", "VASP then relaxed the perfect cell and three of the defect's structures in DD-RSH-CAM, on the same lattice. The perfect cell's atoms moved by up to 0.05 Å, which gained 0.13 eV, and the defect's structures were given the same moves beforehand. The valence-band top is the perfect cell's highest level, moved by r²SCAN's step from its k-point to the true top. The gap of 5.73 eV is DD-RSH-CAM's by our DFT code on r²SCAN's structure, plus the 0.06 eV by which relaxing widened it at the cell's k-point. DD-RSH-CAM's share of exact exchange falls from 100% at short range to 26% at long range, which is the inverse of the crystal's electronic permittivity, and is half way between at 0.3 Å.", "With r²SCAN, VASP also relaxed the states that are stable or nearly so in a larger supercell, of 160 atoms whose images lie 12.2 Å apart, and corrected them likewise. That changed their energies by −0.02 eV at +2, −0.02 eV at +1 and −0.04 eV at 0. DD-RSH-CAM wasn't run in that cell, and its energies at those charges are given the same changes.", "As the Fermi level rises through the gap, the defect's charge goes from +2 to 0. (+2/0) lies 4.09 eV above the valence-band top and 1.64 eV below the conduction-band bottom. It takes more than one electron at once (negative U), and there the charge +1 lies 0.33 eV higher. No negative state was found to be stable in the gap.", "Counting from the valence-band top, the study from r²SCAN's energies, in HSE06's gap of 4.2 eV, has (+2/0) at 2.86 eV. That puts (+2/0) 1.32 eV below HSE06's conduction-band bottom.", "At a charge of +2, it has 6 O at 1.80 to 1.89 Å, where Ga had 6 O at 1.94 to 2.08 Å. At a charge of 0, it has 3 O at 1.83 to 1.93 Å, where Ga had 6 O at 1.94 to 2.08 Å (of which 3 O are now 2.30 to 2.48 Å away).", "The defect's own relaxation in DD-RSH-CAM gained 0.08 eV at +2, 0.14 eV at +1 and 0.22 eV at 0.", "The following capture's numbers are only for information, and aren't settled, since one of its two states isn't counted as stable. At a charge of 0 the defect can capture a hole from the valence-band top, which frees 3.75 eV. The atoms then move, by 2.6 amu^½ Å in mass-weighted distance, and give 1.44 eV to phonons, so the emission peaks at 2.32 eV. Of that relaxation, 0.37 eV is the correction for the cell's size, mostly for the ions' polarisation beyond it. The motion and its forces are only those within the cell. By the forces that set off that motion, the phonons' mean energy is 66 meV, and so the Huang–Rhys factor is 22. That makes the band 0.72 eV wide at half its height in the cold, and 0.78 eV at 300 K. The two states' parabolas cross 0.94 eV up, which is the classical barrier to capture without light. Any error in DD-RSH-CAM's gap passes into these energies. This capture is at the level (+1/0), 3.75 eV above the valence-band top and 1.98 eV below the conduction-band bottom. That isn't among the levels above, since the state at a charge of +1 misses being stable by 0.33 eV where it comes nearest. In that state, with one unpaired electron and 33% of the atoms' spin on one As, it has 6 O at 1.79 to 2.28 Å, where Ga had 6 O at 1.94 to 2.08 Å.", "No run was made at a negative charge, since the search stops where PBEsol shows no level of the defect's own for more electrons, so such a state isn't ruled out.", "The levels on the other site are only for information, and are from r²SCAN's energies in the first supercell, counted from HSE06's valence-band top. On Ga1 it costs 0.38 eV less in mid-gap, and has (+2/0) at 3.14 eV.", "The functionals r²SCAN, HSE06 and DD-RSH-CAM agree that this defect can turn positive (a donor level), and that it is stable at a charge of +2 and 0. A level counts here however deep it is, and needn't dope the crystal. Further charges may be stable in each. The one level that can be compared is (+2/0): r²SCAN, HSE06 and DD-RSH-CAM put it 68%, 69% and 71% of the way up their gaps, and differ by 3% of the gap. These results aren't independent: each hybrid starts from r²SCAN's structures and spins and tries no other charge, and r²SCAN takes HSE06's band edges.", "Across a series of dopants on Ga's site in this crystal, r²SCAN and HSE06 agree on the trend of the levels that both give as values. Among 8 dopants, 25 pairs of those levels have the same charges and lie at least 5% of the gap apart in some functional, and both put 25 of these pairs in the same order. That leaves out any level that one of them doesn't settle, on which they may agree less. On whether a dopant can turn positive, negative, both or neither anywhere in the gap, they agree for 9 of the 10 whose stable charges both give. DD-RSH-CAM has too few of those levels to be compared."]}, "run_times": {"this_property": ["Our DFT code, r²SCAN DFPT permittivity and Born charges with their ground state (10 atoms, 96 k-points, further k-points of its own for the field's response): 20 s on 4 vCPUs (AMD EPYC 9R45).", "Our DFT code, RPA@r²SCAN dielectric matrix at one q-point with its ground state (10 atoms, 6 k-points, 943 empty bands, 150 eV screening cutoff): 6 s on 16 vCPUs (AMD EPYC).", "Our DFT code, DD-RSH-CAM single point (10 atoms, 72 k-points): 25 s on 16 vCPUs (AMD EPYC).", "Our DFT code, DD-RSH-CAM's screened stand-in single point with band energies (10 atoms, 72 k-points, bands at 5 k-points): 52 s on 16 vCPUs (AMD EPYC).", "Our DFT code, r²SCAN single point (10 atoms, 96 k-points): 14 s on 4 vCPUs (Intel Xeon).", "Our DFT code, HSE06 single point with band energies (10 atoms, 72 k-points, bands at 5 k-points): 32 s on 16 vCPUs (Intel Xeon).", "Our DFT code, r²SCAN single point with band energies (10 atoms, 200 k-points, bands at 4 k-points): 5 s on 4 vCPUs (Intel Xeon).", "Our DFT code, r²SCAN DFPT Γ-point phonons, permittivity and Born charges with their ground state (10 atoms, 96 k-points, further k-points of its own for the field's response): 20 s on 16 vCPUs (Intel Xeon).", "pydefect, finite-size charge corrections, 22 runs: 2 to 5 s each on 4 vCPUs (AMD EPYC), summing to 66 s.", "Its runs, timed or not, include those on the perfect crystal, and the semilocal search for the defect's structures."]}}